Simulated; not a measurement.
{"formula": "Ti4TaZn5", "space_group": "P4/mmm", "property": "electric field gradients and quadrupole couplings", "method": {"name": "r²SCAN", "program": "dft", "known_error": "In our tests on 74 crystals, none a known magnet or with a U, 83 quadrupole couplings lay typically 10% from the measured ones, but small ones can be far off, and in four salts with nearly degenerate d orbitals Fe's Mössbauer splittings were mostly 1.6 to 3 times too large."}, "notes": ["The gradients are for atoms at rest. Vzz is the tensor's principal value of largest size. A coupling is the size of eQVzz/h, for the isotope's tabulated quadrupole moment Q (Stone, IAEA, INDC(NDS)-0833, 2021). A site's number counts its element's sites in the structure's order.", "Spin–orbit coupling is left out, which can move the gradients at and beside Ta. In our tests it moved some heavy elements' by next to nothing, and Bi's in Bi₂Se₃ by over half.", "The gradients are those of the magnetic state, whose order, uneven filling of the orbitals or slight distortion can give a site a gradient or an asymmetry that the structure's symmetry forbids. Where it makes a site's atoms differ, the largest is given. An NQR line leaves out the hyperfine field of that order, which would split it.", "The remaining notes are on the crystal's structure and ground state.", "r²SCAN can give a metal moments that are too large, or that the real one lacks, and can choose the wrong order."], "caution": "Some of these results are doubtful; see the notes after them.", "structure": {"cell": {"a": 2.822, "c": 19.388}, "sites": [["Ti", "2g", 0, 0, 0.2011], ["Ti", "2g", 0, 0, 0.4004], ["Ta", "1a", 0, 0, 0], ["Zn", "1d", 0.5, 0.5, 0.5], ["Zn", "2h", 0.5, 0.5, 0.1019], ["Zn", "2h", 0.5, 0.5, 0.3008]], "relaxed_in": "r²SCAN", "starting_structure": "a calculated one from the Alexandria database"}, "values": {"sites": {"Ti1": {"Vzz_1e21_V_per_m2": 1.87, "asymmetry": 0.0, "isotope": "49Ti", "quadrupole_coupling_size_MHz": 11.2, "highest_NQR_line_MHz": 2.39}, "Ti2": {"Vzz_1e21_V_per_m2": 1.91, "asymmetry": 0.0, "isotope": "49Ti", "quadrupole_coupling_size_MHz": 11.4, "highest_NQR_line_MHz": 2.44}, "Ta": {"Vzz_1e21_V_per_m2": 20.3, "asymmetry": 0.0, "isotope": "181Ta", "quadrupole_coupling_size_MHz": 1553, "highest_NQR_line_MHz": 333}, "Zn1": {"Vzz_1e21_V_per_m2": -4.32, "asymmetry": 0.0, "Vzz_axis": "along c", "isotope": "67Zn", "quadrupole_coupling_size_MHz": 12.8, "highest_NQR_line_MHz": 3.83}, "Zn2": {"Vzz_1e21_V_per_m2": -4.58, "asymmetry": 0.0, "Vzz_axis": "along c", "isotope": "67Zn", "quadrupole_coupling_size_MHz": 13.5, "highest_NQR_line_MHz": 4.06}, "Zn3": {"Vzz_1e21_V_per_m2": -4.31, "asymmetry": 0.0, "Vzz_axis": "along c", "isotope": "67Zn", "quadrupole_coupling_size_MHz": 12.7, "highest_NQR_line_MHz": 3.81}}}, "ground_state": {"method": "r²SCAN", "program": "dft", "energy_above_hull_meV_per_atom": 28, "magnetic_order": "antiferromagnetic", "kind_of_order_is_decided_in_this_method": false}, "notes_on_the_results": {"notes": ["At Ti1, Ti2 and Ta, a coarser mesh of k-points may change the gradient by up to a quarter, or by 0.04 × 10²¹ V/m² where it is small.", "The remaining notes are on the crystal's structure and ground state.", "The magnetic order is undecided, since the lowest states are too close to rank with confidence."]}, "run_times": {"this_property": ["r²SCAN single point with electric field gradients, 2 runs (20 atoms, spin-polarised): 66 s (324 k-points) and 68 s (648 k-points) on 16 vCPUs (AMD EPYC)."]}}